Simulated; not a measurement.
{"fragment": "CH", "formula": "CH", "face": "Ru(10-11)", "about": "Part of a network of reactions for the thermal atomic layer deposition of Ru on itself. The slab was cut from the crystal at rev-vdW-DF2's lattice (a = 2.711, c = 4.276 Å), and is 6.5 Å thick, with its lowest 50% of atoms held. In rev-vdW-DF2 its surface energy is 10% above that of the lowest face that was tried, (0001). In rev-vdW-DF2's tests of this slab with Cl, CO and an adatom, a finer k-mesh than the energies' moved an energy of adsorption by up to 0.02 eV (1.0%), a wider cell (where the site was the same) by 0.008 eV (0.4%), and more held layers by 0.09 eV (4.8%), where the percentages are of those energies' mean size.", "method": "Plane-wave PAW DFT. rev-vdW-DF2 made the structures and vibrations, from starts that learned potentials proposed, and r²SCAN+rVV10, optB88-vdW and RPBE are single points on those structures. optB88-vdW is close kin to rev-vdW-DF2, so their agreement shows little, and RPBE has no dispersion, so it binds large fragments too weakly. A star marks what is adsorbed. Each fragment is alone in its cell on a clean face, where a film that grows is crowded and rough. Energies are electronic, with no zero-point energy unless they say so. The slab is Ru56, with its lowest 28 atoms held, in a cell of 0.93 nm² by 22.5 Å, with a dipole correction. Its k-mesh is 2×2 shifted for structures and 3×3 for energies, which are extrapolated from a Gaussian smearing of 0.2 eV. Each energy had a search for lower electronic states. rev-vdW-DF2's also tested for a magnet, and the other methods have spin only where it found one. Free molecules and solids were relaxed in rev-vdW-DF2 too, in cells and meshes of their own, and each method has one cutoff for them and the slab. Atoms count as bonded within 1.22 times the sum of their covalent radii plus 0.1 Å, and hollows of different stacking aren't told apart. Wavenumbers are with the slab held still, so by the reduced mass the stretch of a bond to one of its atoms is too low, by up to about half where that atom is much the lighter.", "search": "The learned potential PET-MAD relaxed 32 starts, which were made by docking it at random sites. It then tried 16 changes to the lowest. Another learned potential relaxed 48 more starts. DFT relaxed 2 of the proposed structures.", "known_errors": ["Against 9 binding energies of H, O and small molecules on Ru, Rh and Ir, derived from measurements, the mean absolute error was 0.33 eV (29% of the mean size) in rev-vdW-DF2, 0.49 (43%) in r²SCAN+rVV10, 0.33 (29%) in optB88-vdW and 0.29 (25%) in RPBE. In rev-vdW-DF2, all of them were too strong. RPBE's error is mostly that of NH₃ and two alkanes, which it binds too weakly or not at all. In rev-vdW-DF2, 7 differences between them of over 0.2 eV (0.61 on average) were 25% off, and 100% had the right sign. So rev-vdW-DF2 missed our pass mark (0.2 eV and 25%, with differences under 50% off and 85% right in sign). Trends between faces are barely tested. No measured case had a halogen, a precursor or a large ligand, or was on Mo or a compound.", "A random 75 early fragments were searched again, about three times as hard and from another seed. In rev-vdW-DF2 that found a state over 0.1 eV lower (3% of a mean formation energy) in 6 of them, by at most 0.8 eV. The larger ones among them had had about 50 to 65 starts on PET-MAD, where later ones have 112."], "formation_energy_eV": {"reaction": "CH4(g) → CH* + 1.5 H2(g)", "rev-vdW-DF2": -0.05, "r²SCAN+rVV10": -0.06, "optB88-vdW": 0.05, "RPBE": 0.4, "range": "0.46 eV, 329% of their mean size (0.11 eV without RPBE)", "signs": "differ"}, "in_rev-vdW-DF2": {"bonded": "C to 4 Ru", "bonds_to_the_slab_Å": {"C1–Ru(s)": [2.11, 2.11, 2.15, 2.15]}, "own_bonds_Å": {"C1–H2": 1.11}, "bader_charge_e": -0.6, "bader_charges_e": {"C1": -0.67, "H2": 0.07}, "work_function_eV": {"clean": 5.2, "with_it": 5.05}, "d_band_centre_of_the_bonded_atoms_when_clean_eV": -1.38, "largest_move_of_a_slab_atom_Å": 0.06, "wavenumbers_cm-1": "397 412 477 707 718 2886", "poses_and_their_eV_above_it_on_the_structures_mesh": [["C to 4 Ru", 0.0], ["C to 3 Ru", 0.47]], "structure_Å": "C1 0.00 0.00 0.85; H2 0.08 0.00 1.96; Ru(s) 1.29 -1.33 -0.23; Ru(s) 1.29 1.33 -0.23; Ru(s) -1.37 1.38 0.03; Ru(s) -1.36 -1.38 0.04"}, "run_times": ["a search for a fragment's poses with the learned potential PET-MAD (58 atoms): 87 s on 16 vCPUs (Intel Xeon).", "relaxations with a learned potential, and not DFT (58 atoms): 5 s on one shared H100.", "rev-vdW-DF2 relaxation of a slab, 3 runs (56 to 58 atoms): 27 to 166 s each on 16 vCPUs (AMD EPYC, Intel Xeon).", "rev-vdW-DF2 single point on a slab, with a search for lower electronic states, 3 runs (56 to 58 atoms): 19 to 291 s each on 16 vCPUs (AMD EPYC).", "r²SCAN+rVV10 single point on a slab, with a search for lower electronic states, 2 runs (56 to 58 atoms): 134 to 171 s each on 16 vCPUs (AMD EPYC).", "optB88-vdW single point on a slab, with a search for lower electronic states, 2 runs (56 to 58 atoms): 39 to 45 s each on 16 vCPUs (AMD EPYC).", "RPBE single point on a slab, with a search for lower electronic states, 2 runs (56 to 58 atoms): 43 to 65 s each on 16 vCPUs (Intel Xeon).", "rev-vdW-DF2 force constants of an adsorbate by finite differences in the DFT code (58 atoms): 218 s on 16 vCPUs (Intel Xeon)."]}